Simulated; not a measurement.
{"property": "adsorption energy", "adsorbate": "AlMe3", "adsorbate_name": "trimethylaluminium", "adsorbate_formula": "C3H9Al", "surface": "bare C54-TiSi₂(001)", "series": ["Adsorption of the methylaluminium chlorides on bare C54-TiSi₂(001), changing the number of Cl", "Adsorption of compounds of Al on bare C54-TiSi₂(001), changing the ligands", "Adsorption of the compounds MMe3 on bare C54-TiSi₂(001), changing the central atom M", "Adsorption of AlMe3 on bare silicides and aluminides, changing the compound"], "definition": "The energy of the slab with one adsorbate, less those of the relaxed clean slab and the free adsorbate, so that a negative one means binding. It has no zero-point, thermal or spin–orbit term.", "method": "Plane-wave PAW DFT, with a dipole correction and Gaussian smearing of 0.2 eV, extrapolated to none. r²SCAN+rVV10 relaxed the slabs at a cutoff of 570 eV with a shifted 2×2 mesh, and their energies are single points with a Γ-centred 3×3 mesh. rev-vdW-DF2, vdW-DF2 and optB88-vdW each relaxed the lowest structure and its references again, with no search of its own (so a looser form may be lower in it) and with the slab scaled to its own lattice, at 510 eV (570 for vdW-DF2 and optB88-vdW). The free adsorbate is in a box, at Γ with 0.01 eV of smearing, relaxed from a conformer that the learned potential OrbMol chose. The DFT code's cutoffs are the middle of a smooth edge, and its single points have its search for lower electronic states. The slab's runs have no spin.", "slab": "The slab was cut from the bulk crystal, with 4 atomic layers. The lowest 2 are held at the bulk's places. Its cell has 32 Ti and 64 Si, and one adsorbate on one side, which is 0.64 per nm².", "search": "The learned potential PET-MAD with D3 and another learned potential proposed poses from 240 starts and 48 further moves. DFT took a few steps in 10 trials, and went on to relax 4. The search was for the whole molecule, and didn't look for its reactions, whose products may lie much lower. Starts were put in contact, so a barrier may lie between the gas and a structure here.", "known_errors": "This sort of face wasn't checked against measurements. On others r²SCAN+rVV10 mostly bound small adsorbates too strongly, with mean errors of 23% for atoms, radicals and CO on bare metals, 31% for other molecules there and 41% on bare conducting compounds. Against the RPA on its own structures, on Cu, Ru, Mo and TiN, r²SCAN+rVV10 bound molecules more strongly by 0.42 eV on average (44%, in 38 cases), and atoms and radicals by 0.45 eV (12%, in 17). rev-vdW-DF2 did so by 21% and 13%. In 70 random cases, two searches that were at least as thorough as this one differed by over 0.05 eV in five (by up to 1.2 eV, or about 50%), and in a sixth only one of them found a minimum with the molecule whole. So a lower structure is missed in a few per cent or more. In 25 cases, 1.3 to 2 times the area moved the energy by 0.02 eV on average (1%), and 0.19 at most. On ten metallic faces two more held layers moved CO's and O's energies by 0.06 eV on average (2%), and by 0.13 at most.", "notes": ["This four-layer slab takes a slight (2×1) distortion, which is calculated and not a measured one.", "The energies count from a single molecule, but its vapour can be largely dimers or larger clusters, from which it would bind less strongly.", "The energies here count from a higher, metastable form."], "adsorption_energy_eV": {"r²SCAN+rVV10": -1.95, "rev-vdW-DF2": -1.71, "vdW-DF2": null, "optB88-vdW": null}, "why_null": {"vdW-DF2": "The slab doesn't keep its form in that functional, where atoms of the clean one moved by up to 1.0 Å.", "optB88-vdW": "The slab doesn't keep its form in that functional, where atoms of the clean one moved by up to 1.2 Å."}, "agreement": "The 2 functionals agree on the sign. They span 0.24 eV, or 12% of r²SCAN+rVV10's value.", "the_same_from_half_of_Al2Me6_eV": {"r²SCAN+rVV10": -1.39, "rev-vdW-DF2": -1.27, "vdW-DF2": null, "optB88-vdW": null}, "in_r²SCAN+rVV10": {"geometry": {"about": "A bond here is a distance within 0.4 Å of the sum of two covalent radii, or 0.3 Å with H.", "binding": "3 of its C are each bonded to 1 Ti of the surface; its Al is bonded to 1 Si and 2 Ti of the surface; 2 of its H are each bonded to 1 Ti of the surface. Within the slab 2 Si–Si and 2 Si–Ti bonds opened and 1 Si–Ti and 1 Si–Si bonds formed.", "bonds_to_the_surface": {"adsorbate C (which had bonds to 1 Al and 3 H) to surface Ti": {"ang": [2.35, 2.38, 2.55], "bond_index_ICOBI": [0.26, 0.28, 0.21]}, "adsorbate Al (which had bonds to 3 C) to surface Ti": {"ang": [2.93, 3.0], "bond_index_ICOBI": [0.13, 0.12]}, "adsorbate H (which had bonds to 1 C) to surface Ti": {"ang": [2.1, 2.12], "bond_index_ICOBI": [0.06, 0.05]}, "adsorbate Al (which had bonds to 3 C) to surface Si": {"ang": [2.58], "bond_index_ICOBI": [0.42]}}, "height_of_its_lowest_Al_over_the_outermost_Si_and_Ti_ang": 1.42, "its_most_changed_bonds_free_and_adsorbed_ang": {"Al–C": [[1.953, 2.12], [1.953, 2.097], [1.953, 2.08]], "C–H": [[1.095, 1.115], [1.095, 1.112], [1.095, 1.11], [1.092, 1.105]]}, "angles_free_and_adsorbed_deg": {"at its bonded Al": [[120.0, 120.0, 120.0], [95.6, 101.4, 104.3]]}, "largest_move_in_the_slab_but_for_H_ang": {"Si": 1.48}, "shortest_distance_to_its_periodic_images_ang": 7.55}, "parts_of_the_energy_eV": {"straining_the_slab": 0.68, "straining_the_adsorbate": 1.86, "joining_the_two_in_those_shapes": -4.49}, "rVV10's_term_within_the_whole_eV": -0.48, "bader_charges_e": {"net_on_the_adsorbate's_atoms": -0.06, "at_its_closest_bonds_before_and_after": {"adsorbate C (which had bonds to 1 Al and 3 H)": [-0.75, -0.77], "adsorbate H (which had bonds to 1 C)": [-0.01, -0.04], "surface Ti": [1.23, 1.32], "adsorbate Al (which had bonds to 3 C)": [2.35, 2.23]}}, "dipole_of_the_free_adsorbate_debye": 0.0, "work_function_clean_and_covered_eV": [3.84, 3.66], "d_band_centre_of_the_clean_site_from_the_fermi_level_eV": {"Ti": 0.96}, "other_relaxed_structures": [{"binding": "2 of its C are each bonded to 1 Ti of the surface; its Al is bonded to 1 Si of the surface; 2 of its H are each bonded to 1 Ti of the surface.", "closest_bonds": ["adsorbate C (which had bonds to 1 Al and 3 H) to surface Ti, 2.42 Å", "adsorbate C (which had bonds to 1 Al and 3 H) to surface Ti, 2.48 Å"], "energy_from_the_same_zero_eV": -1.78}, {"binding": "It is split into C2H6Al (bonded to the surface's Si and Ti) and CH3 (bonded to the surface's Si and Ti). Within the adsorbate 1 Al–C bond opened.", "energy_from_the_same_zero_eV": -1.9}], "structure": {"about": "In Å, from the slab's nearest atom, with z along the outward normal.", "cell_ang": [[12.547, 0.0, 0.0], [-1.763, 12.492, 0.0], [0.0, 0.0, 27.0]], "adsorbate": ["Al -1.60 -2.07 1.33", "C -0.96 -3.71 2.43", "H -0.12 -3.29 3.00", "H -0.56 -4.72 2.17", "H -1.77 -3.95 3.12", "C -3.50 -1.71 2.19", "H -3.19 -1.84 3.23", "H -4.31 -2.47 2.08", "H -3.96 -0.70 2.18", "C -0.65 -0.43 2.25", "H -1.40 0.29 2.60", "H -0.35 -1.03 3.11", "H 0.28 0.15 2.07"], "nearest_atoms_of_the_slab": ["Ti 0.00 0.00 0.00", "Ti -0.80 -4.67 0.07", "Ti -4.47 -1.52 0.06", "Si -2.78 -3.27 -0.63", "Si 0.75 -2.46 -0.20", "Si -2.70 0.63 -0.23", "Si -6.30 -3.57 -0.04", "Si -5.32 0.94 -0.12", "Si -3.49 -5.16 0.62", "Si 1.79 1.96 -0.08", "Si 2.69 -0.58 -0.14", "Si 1.85 -5.46 -0.10", "Si -0.85 2.60 -0.10", "Si 0.14 -7.52 0.02", "Si -2.27 -6.96 -0.11", "Ti -2.25 -0.86 -2.20", "Si -7.24 -1.18 -0.08", "Si -4.23 -2.77 -2.32"]}}, "as_the_other_functionals_relaxed_it": {"rev-vdW-DF2": {"lattice_longer_by_percent": 0.6, "bond_from_its_C_to_Ti_ang": 2.35}}, "orbital_levels_from_the_vacuum_eV": {"about": "An empty level within 1.2 eV of the vacuum is left out.", "r²SCAN+rVV10": {"free_adsorbate": {"highest_filled": -6.51}}}, "runs_below": "They are those on the slab with its adsorbate, and any that ran out of memory. The references' had like inputs, and are left out with their warnings. The first steps were stopped after six on purpose, which the DFT code can call a failure.", "run_times": ["relaxations with a learned potential, and not DFT (109 atoms): 40 s on one shared H100.", "search for poses with the learned potential PET-MAD-S 1.6.0 and D3 (109 atoms): 1,596 s on 16 vCPUs (AMD EPYC).", "r²SCAN+rVV10 first steps from several poses in the DFT code, 3 runs (109 atoms): 594 to 1,248 s each on 8 vCPUs (AMD EPYC).", "r²SCAN+rVV10 relaxation, 4 runs (109 atoms): 320 to 460 s each on 8 vCPUs (AMD EPYC).", "r²SCAN+rVV10 single point, 3 runs (109 atoms): 323 to 535 s each on 16 vCPUs (AMD EPYC).", "rev-vdW-DF2 relaxation (109 atoms): 341 s on 8 vCPUs (AMD EPYC).", "rev-vdW-DF2 single point (109 atoms): 102 s on 16 vCPUs (AMD EPYC).", "vdW-DF2 relaxation (109 atoms): 1,494 s on 8 vCPUs (AMD EPYC).", "vdW-DF2 single point (109 atoms): 95 s on 16 vCPUs (AMD EPYC).", "optB88-vdW relaxation (109 atoms): 677 s on 8 vCPUs (AMD EPYC).", "optB88-vdW single point (109 atoms): 87 s on 16 vCPUs (AMD EPYC).", "run in the DFT code that needed more memory: 50 s on 8 vCPUs (AMD EPYC)."]}